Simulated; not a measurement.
{"formula": "CaFePN", "space_group": "P4/nmm", "property": "surface energy and work function", "of": {"face": "(1 0 1)", "termination": "Ca, with Fe at 0.48 Å beneath it as cut"}, "method": {"name": "r²SCAN on a slab", "program": "dft", "known_error": "In our r²SCAN tests on four faces of Fe and Ni, work functions were 0.25 to 1.0 eV too low, and Fe's mean surface energy matched measurement; other magnets' are untested."}, "notes": ["The slab was started in the crystal's magnetic order, and no other was tried at the face.", "The surface stress is rough: in our test on one face of a metal, it went from 0.8 to 1.9 N/m with the mesh and the thickness.", "The moments are sizes, for each element's outermost atoms, however deep those lie. Each is within a sphere whose radius is about 0.4 of its atom's shortest bond, so a change in that bond at the face changes the value by that alone.", "The cut breaks 12.3 Ca–N (2.54 Å), 12.3 Ca–P (3.01 Å), 6.1 Fe–Fe (2.54 Å) and 6.1 Fe–P (2.24 Å) bonds per nm², for the two new faces together.", "The slab is bare and stoichiometric. A learned potential (PET-OMat) chose its cut and starting positions, from which r²SCAN relaxed it. A reconstruction may have been missed, and no other thickness was tried.", "The remaining notes are on the crystal's structure and ground state.", "In square sheets of Fe in tetrahedra, r²SCAN gives moments that are too large, and often a gap. Real crystals with such sheets are mostly metals, with smaller moments or, as in FeSe and LiFeAs, no magnetic order.", "r²SCAN can give a metal moments that are too large, or that the real one lacks, and can choose the wrong order."], "caution": "Some of these results are doubtful; see the notes after them.", "values": {"surface_energy_J_per_m2": 1.6, "work_function_eV": 2.1, "tensile_surface_stress_averaged_over_directions_N_per_m": -1.1, "outer_atoms_move_out_from_slab_middle_A": {"Ca": -0.26}, "moment_within_spheres_of_topmost_atoms_μB": {"Fe": 2.09}, "their_moment_within_spheres_in_the_crystal_μB": {"Fe": 1.55}}, "structure": {"origin_choice": 2, "cell": {"a": 3.599, "c": 8.303}, "sites": [["Ca", "2c", 0.25, 0.25, 0.3544], ["Fe", "2a", 0.75, 0.25, 0], ["P", "2c", 0.25, 0.25, 0.8393], ["N", "2c", 0.25, 0.25, 0.6414]], "relaxed_in": "r²SCAN", "starting_structure": "a guess, made by putting other elements into another crystal's structure, and relaxing or resizing it with learned potentials", "slab": {"atoms": 32, "thickness_A": 13.2, "surface_cell": {"a": 3.6, "b": 9.05, "gamma": 90.0}}}, "ground_state": {"method": "r²SCAN", "program": "dft", "energy_above_hull_meV_per_atom": 0, "magnetic_order": "ferromagnetic", "kind_of_order_is_decided_in_this_method": false}, "notes_on_the_results": {"notes": ["Those differ slightly, which adds to the error of any difference between the runs, and can by itself fail a check.", "Another cut of this face, which the learned potential puts about as low or lower, wasn't calculated to the end or failed a check.", "The remaining notes are on the crystal's structure and ground state.", "The magnetic order is undecided, since the lowest states are too close to rank with confidence."]}, "run_times": {"this_property": ["The learned potential PET-OMat, first guess at the structure, which DFT may not use (8 atoms): 11 s on 4 vCPUs (Intel Xeon).", "The learned potential PET-OMat, screening and relaxations of candidate slabs, 3 runs (at most 96 atoms): from 35 s (1 face) to 4.0 min (13 faces) on 16 vCPUs (AMD EPYC), summing to 5.5 min.", "r²SCAN relaxation in a fixed cell, 3 runs (spin-polarised, cell with vacuum): from 32 s (16 atoms, 121 k-points, 5 steps) to 1.9 min (32 atoms, 44 k-points, 5 steps) on 16 vCPUs (Intel Xeon), summing to 4.0 min.", "r²SCAN single point, 7 runs (spin-polarised): from 32 s (8 atoms, 2,048 k-points) to 3.4 min (32 atoms, 96 k-points, cell with vacuum) on 16 vCPUs (Intel Xeon), summing to 10 min.", "r²SCAN relaxation in a fixed cell (32 atoms, 44 k-points, spin-polarised, cell with vacuum, 7 steps): 20 min on 16 vCPUs (Intel Xeon).", "Together these used 11 vCPU-hours.", "These runs were for 4 cuts of its faces together."]}}